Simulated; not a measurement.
{"material": "HgTl", "space_group": "Pm-3m (221)", "method": "Plane-wave PAW DFT in our DFT code, on a perfect, fully ordered crystal, which may really be disordered, or stable only at another pressure or temperature. The main method, r²SCAN, relaxed it at 0 K within its space group, and searched its primitive cell for a lower electronic or magnetic state. Its Fermi surface is in r²SCAN, PBEsol, LAK (the meta-GGA of Lebeda, Aschebrock and Kümmel), HSE06 and r²SCAN with spin–orbit coupling, all from that structure and any moments, with no further search. Spin–orbit coupling is left out unless it's named. The interpolated bands were cut into sheets at a row of energies, for a thermal mean at 295 K, and Chambers's formula was summed over the electrons' semiclassical orbits on them, without magnetic breakdown. Except in any section on phonons, the scattering isn't calculated. Every state is assumed to have either the same mean free path λ or the same relaxation time, whose size then cancels from the weak-field Hall coefficient.", "definitions": "The Hall tensor R is that of E = (R B) × J, and is negative for electrons. Its mean is a third of its trace. The Hall density is 1/|eR|, from that mean, and counts the carriers only for a single round pocket. ρλ is the resistivity times an equal path, and its mean is that of the mean conductivity. The Hall mobility is the size of the mean R over the mean resistivity, so in an anisotropic metal it mixes directions. It's left out where the anisotropy is extreme, or puts it above the mobility for every choice of axes. The ballistic conductance is per area of the named plane. x lies along a, y in the plane of a and b, and z at right angles to both.", "tests": "Our tests, as shares of a Hall tensor's largest component (or of 0.5e-10 m³/C, if that is more), for assumed scattering: in the main method, finer meshes and sheets moved about 4,000 metals' tensors at 0 K by a median 0.3%, about one in 100 by over 10%, and the worst by 56%. Our own sum over the triangles stands in for the orbits where the usual sheets failed, where ρλ differs over tenfold between directions, or where the tensors at 0 and 295 K lie very far apart. In PBEsol, VASP with BoltzTraP2 repeated 131 cells of up to 8 atoms within a median 2.5% for equal paths and 5% for equal times, though a tenth were over about 20% off, and the worst 73%. The finer settings moved the mean transverse magnetoresistance at 100 T nm by a median 0.3% of itself and up to 20%, where it's over 0.001%. HSE06's k-mesh is twice as coarse as the others', and neither it nor the phonons' meshes were tested.", "lab_check": "Our Hall coefficients missed their lab check, which was fixed beforehand for equal paths. In 15 nonmagnetic compounds at room temperature, two of them silicides and none an aluminide, the main method's differed from the measured ones by a median 59%, with one sign wrong, and 5 of 14 elements' signs were wrong too. For equal times the compounds' differed by 57%, with no sign wrong. With the phonons' own scattering they differed by 39%, with no sign wrong, in the 14 that gave a value. Most of the measurements are of films or were read off figures, and three doubtful ones were left out. Other studies of three of our worst misses, which we looked for only afterwards, differ from those used by up to tenfold and lie nearer to ours, so these figures may overstate our errors up to twofold.", "series": ["Crystals in Pm-3m with 1 Tl and 1 X in the primitive cell: Hall coefficients", "Crystals in Pm-3m with 1 Hg and 1 X in the primitive cell: Hall coefficients"], "with_the_phonons'_scattering": {"method": "The linearised Boltzmann equation was solved at 295 K, at each functional's own 0 K lattice and without spin–orbit coupling, with harmonic phonons and their couplings from density-functional perturbation theory. It leaves out thermal expansion, anharmonicity, defects and all other scattering. The mean free path is ρλ over the resistivity, averaged over three axes.", "doubts": ["Some of these results are doubtful; see the notes after them."], "by_method": {"r²SCAN": {"Hall_coefficient_1e-10_m3_C": -2.31, "resistivity_uohm_cm": 39.6, "mean_free_path_nm": 2.28, "Hall_mobility_cm2_V_s": 5.9, "cell_lengths_A": [3.833, 3.833, 3.833]}, "PBEsol": {"Hall_coefficient_1e-10_m3_C": -2.03, "resistivity_uohm_cm": 33.9, "mean_free_path_nm": 2.48, "Hall_mobility_cm2_V_s": 6.0, "cell_lengths_A": [3.75, 3.75, 3.75]}, "RPBE": {"Hall_coefficient_1e-10_m3_C": -2.78, "resistivity_uohm_cm": 68.3, "mean_free_path_nm": 1.48, "Hall_mobility_cm2_V_s": 4.1, "cell_lengths_A": [4.021, 4.021, 4.021]}}, "the_resistivity's_lab_check": "This method missed its lab check. At room temperature the main method differed from the measured phonon-limited resistivities of 10 compounds by a factor of 1.6 on average (7 too low). Studies of one compound can differ by 70%. It differed from 16 less certain values, most of which include defects' resistance, by a factor of 1.9 on average (15 too low).", "notes_on_the_results": {"doubts": ["In RPBE its mean free path is only a few atomic spacings, where the Boltzmann equation is unreliable.", "In r²SCAN, PBEsol and RPBE the program warned that its phonons hadn't converged with their meshes."]}}, "Hall_coefficient_at_295_K_for_assumed_scattering_1e-10_m3_C": {"r²SCAN": {"equal_mean_free_paths": -2.85, "equal_relaxation_times": -2.32}, "PBEsol": {"equal_mean_free_paths": -2.73, "equal_relaxation_times": -2.29}, "LAK": {"equal_mean_free_paths": -2.92, "equal_relaxation_times": -2.37}, "HSE06": {"equal_mean_free_paths": -2.6, "equal_relaxation_times": -2.24}, "r²SCAN with spin–orbit coupling": {"equal_mean_free_paths": -2.54, "equal_relaxation_times": -2.24}}, "its_mean_for_equal_paths": {"sign": "All 5 methods with a value have it negative, though they share that assumption.", "range_across_methods_1e-10_m3_C": 0.38, "as_percent_of_their_mean_size": 14.0}, "from_that_mean": {"r²SCAN": {"sign": "as of electrons", "Hall_density_1e22_per_cm3": 2.19, "Hall_density_per_atom": 0.617, "Hall_mobility_for_each_nm_of_path_cm2_V_s": 3.16}, "PBEsol": {"sign": "as of electrons", "Hall_density_1e22_per_cm3": 2.28, "Hall_density_per_atom": 0.643, "Hall_mobility_for_each_nm_of_path_cm2_V_s": 3.04}, "LAK": {"sign": "as of electrons", "Hall_density_1e22_per_cm3": 2.13, "Hall_density_per_atom": 0.601, "Hall_mobility_for_each_nm_of_path_cm2_V_s": 3.22}, "HSE06": {"sign": "as of electrons", "Hall_density_1e22_per_cm3": 2.4, "Hall_density_per_atom": 0.675, "Hall_mobility_for_each_nm_of_path_cm2_V_s": 2.92}, "r²SCAN with spin–orbit coupling": {"sign": "as of electrons", "Hall_density_1e22_per_cm3": 2.46, "Hall_density_per_atom": 0.693, "Hall_mobility_for_each_nm_of_path_cm2_V_s": 2.81}}, "by_band_in_r²SCAN_for_equal_paths": {"about": "The bands near the Fermi level, upwards in energy, but for those with next to no part. Two that a screw axis sticks together on a face of the zone count as one.", "bands": [{"percent_of_the_conductivity": 71.3, "part_of_the_mean_Hall_coefficient_1e-10_m3_C": -1.66}, {"percent_of_the_conductivity": 28.7, "part_of_the_mean_Hall_coefficient_1e-10_m3_C": -1.19}]}, "magnetoresistance": {"about": "The rise of the resistivity in a field, in % and to no finer than 0.001, for equal paths. It depends only on the field times the path. A mean is over fields and currents along x, y and z. These values have no lab check.", "transverse_mean": {"r²SCAN": {"100 T nm": 0.36, "1000 T nm": 13.0}, "PBEsol": {"100 T nm": 0.39, "1000 T nm": 13.0}, "LAK": {"100 T nm": 0.34, "1000 T nm": 12.0}, "HSE06": {"100 T nm": 0.42, "1000 T nm": 15.0}, "r²SCAN with spin–orbit coupling": {"100 T nm": 0.45, "1000 T nm": 15.0}}, "longitudinal_mean": {"r²SCAN": {"100 T nm": 0.13, "1000 T nm": 4.3}, "PBEsol": {"100 T nm": 0.15, "1000 T nm": 4.6}, "LAK": {"100 T nm": 0.11, "1000 T nm": 3.9}, "HSE06": {"100 T nm": 0.17, "1000 T nm": 4.9}, "r²SCAN with spin–orbit coupling": {"100 T nm": 0.2, "1000 T nm": 5.4}}}, "Fermi_surface": {"r²SCAN": {"rho_lambda_1e-16_ohm_m2": 9.02, "mean_speed_1e5_m_s": 12.4, "ballistic_conductance_1e15_S_m2": {"(001)": 0.807, "(110)": 0.843, "(111)": 0.843}}, "PBEsol": {"rho_lambda_1e-16_ohm_m2": 8.99, "mean_speed_1e5_m_s": 12.2, "ballistic_conductance_1e15_S_m2": {"(001)": 0.81, "(110)": 0.846, "(111)": 0.847}}, "LAK": {"rho_lambda_1e-16_ohm_m2": 9.09, "mean_speed_1e5_m_s": 12.2, "ballistic_conductance_1e15_S_m2": {"(001)": 0.802, "(110)": 0.836, "(111)": 0.837}}, "HSE06": {"rho_lambda_1e-16_ohm_m2": 8.91, "mean_speed_1e5_m_s": 13.6, "ballistic_conductance_1e15_S_m2": {"(001)": 0.817, "(110)": 0.853, "(111)": 0.855}}, "r²SCAN with spin–orbit coupling": {"rho_lambda_1e-16_ohm_m2": 9.03, "mean_speed_1e5_m_s": 11.7, "ballistic_conductance_1e15_S_m2": {"(001)": 0.804, "(110)": 0.844, "(111)": 0.846}}}, "at_0_K": {"Hall_coefficient_1e-10_m3_C": {"r²SCAN": {"equal_mean_free_paths": -2.98, "equal_relaxation_times": -2.33}}, "largest_change_of_a_component_with_finer_meshes_and_sheets_in_r²SCAN": {"equal_mean_free_paths": {"1e-10_m3_C": 0.002, "percent_of_the_largest_component": 0.1}, "equal_relaxation_times": {"1e-10_m3_C": 0.002, "percent_of_the_largest_component": 0.1}}}, "copper_calculated_likewise": {"Hall_coefficient_at_295_K_1e-10_m3_C": {"with_the_phonons'_scattering": {"r²SCAN": -0.399, "PBEsol": -0.389, "RPBE": -0.477}, "equal_mean_free_paths": {"r²SCAN": -0.357, "PBEsol": -0.358, "LAK": -0.35, "HSE06": -0.375}, "equal_relaxation_times": {"r²SCAN": -0.452, "PBEsol": -0.453, "LAK": -0.444, "HSE06": -0.472}}, "transverse_magnetoresistance_at_100_T_nm_percent": {"r²SCAN": 0.027, "PBEsol": 0.027, "LAK": 0.027, "HSE06": 0.028}}, "structure_in_r²SCAN": {"conventional_cell": {"lengths_A": [3.8331, 3.8331, 3.8331], "angles_deg": [90.0, 90.0, 90.0]}, "primitive_vectors_A": [[3.8331, 0.0, 0.0], [0.0, 3.8331, 0.0], [0.0, 0.0, 3.8331]], "fractional_sites": [["Hg", 0.0, 0.0, 0.0], ["Tl", 0.5, 0.5, 0.5]]}, "run_times": ["r²SCAN relaxation of the crystal, with a search for lower electronic states, in our DFT code (2 atoms): 33 s on 32 vCPUs (Intel Xeon).", "r²SCAN Fermi sheets at 295 K, with their orbits in a magnetic field, in our DFT code (2 atoms): 47 s on 16 vCPUs (AMD EPYC).", "r²SCAN Fermi sheets at 0 K, with their orbits in a magnetic field, in our DFT code, 2 runs (2 atoms): 6 to 32 s each on 16 vCPUs (AMD EPYC, Intel Xeon).", "PBEsol Fermi sheets at 295 K, with their orbits in a magnetic field, in our DFT code (2 atoms): 28 s on 16 vCPUs (AMD EPYC).", "LAK Fermi sheets at 295 K, with their orbits in a magnetic field, in our DFT code (2 atoms): 29 s on 16 vCPUs (AMD EPYC).", "HSE06 Fermi sheets at 295 K, with their orbits in a magnetic field, in our DFT code (2 atoms): 43 s on 16 vCPUs (Intel Xeon).", "r²SCAN with spin–orbit coupling Fermi sheets at 295 K, with their orbits in a magnetic field, in our DFT code (2 atoms): 60 s on 16 vCPUs (AMD EPYC).", "r²SCAN phonons and their Hall coefficient, in our DFT code (2 atoms): 260 s on 32 vCPUs (Intel Xeon).", "PBEsol relaxation of the crystal, with a search for lower electronic states, in our DFT code (2 atoms): 22 s on 32 vCPUs (Intel Xeon).", "PBEsol phonons and their Hall coefficient, in our DFT code (2 atoms): 81 s on 32 vCPUs (AMD EPYC).", "RPBE relaxation of the crystal, with a search for lower electronic states, in our DFT code (2 atoms): 14 s on 32 vCPUs (Intel Xeon).", "RPBE phonons and their Hall coefficient, in our DFT code (2 atoms): 239 s on 32 vCPUs (Intel Xeon)."]}